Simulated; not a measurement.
{"formula": "RhTeAt", "space_group": "C2/m", "property": "band gap", "method": {"name": "HSE06, without phonons or spin–orbit coupling, but for the values that name the coupling", "program": "dft", "known_error": "In our tests on 13 compounds of Ru, Rh or Os without moments, to which it gave under 2.3 eV, HSE06's gap was always wider than the measured one, by 0.35 eV on average."}, "notes": ["The change that spin–orbit coupling makes to the gap is from HSE06 made self-consistent with it.", "Coordinates of k are in the reciprocal axes of the conventional cell.", "The remaining notes are on the crystal's structure and ground state.", "Nearly all the compounds of At from which the hull is built are copies of like elements' compounds, so a missing competing phase is likelier than usual.", "Spin–orbit coupling, left out unless a result names it, is strong in At. In our r²SCAN tests it raised four astatides' formation energies by 0.2 eV per At atom, lowered KAtF₄'s by as much, and narrowed the astatides' gaps by up to 0.9 eV."], "caution": "Some of these results are doubtful; see the notes after them.", "values": {"band_gap_eV": 0.47, "gap_type": "indirect", "valence_top_at": "Γ", "conduction_bottom_at": "zone-boundary point k = (0, 0, 0.5)", "least_direct_gap_eV": 0.79, "least_direct_gap_at": "zone-boundary point k = (0, 0, 0.5)", "band_gap_with_spin_orbit_eV": 0.0}, "structure": {"cell": {"a": 14.383, "b": 3.924, "c": 7.051, "beta": 118.79}, "sites": [["Rh", "4i", 0.2495, 0, 0.2387], ["Te", "4i", 0.1473, 0, 0.8196], ["At", "4i", 0.3782, 0, 0.7012]], "relaxed_in": "r²SCAN+rVV10", "starting_structure": "a guess, made by putting other elements into another crystal's structure, with its cell estimated from like compounds, by learned potentials and a fit to DFT's volumes"}, "ground_state": {"method": "r²SCAN+rVV10", "program": "dft", "energy_above_hull_meV_per_atom": 6, "band_gap_eV": 0.21, "band_gap_with_spin_orbit_eV": 0.0, "magnetic_order": "none"}, "notes_on_the_results": {"notes": ["With the coupling, any gap is under 0.05 eV.", "The remaining notes are on the crystal's structure and ground state.", "Spin–orbit coupling takes the ground state's density of states at the Fermi level from 0.00 to 0.15 per eV per atom."]}, "run_times": {"this_property": ["HSE06 single point with band energies, 6 runs (6 atoms): from 14 s (48 k-points, bands at 7 k-points) to 50 s (72 k-points, bands at 8 k-points) on 16 vCPUs, summing to 2.8 min.", "HSE06 single point, 3 runs (6 atoms): from 11 s (48 k-points) to 32 s (108 k-points) on 16 vCPUs, summing to 64 s.", "HSE06+SOC single point with band energies (6 atoms, 72 k-points, bands at 2 k-points): 16 min on 16 vCPUs (AMD EPYC).", "Together these used 5.3 vCPU-hours."]}}